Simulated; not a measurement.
{"formula": "In4Se3S", "space_group": "P6_3mc", "property": "electronic permittivity and Born charges", "method": {"name": "HSE06 perturbation theory, with the ions held, on the structure from r²SCAN+rVV10", "program": "dft", "known_error": "In our tests of HSE06 on 19 crystals without moments, the electronic permittivity was typically 2% from the measured one, and at worst 35% too low."}, "notes": ["Those differ slightly, which adds to the error of any difference between the runs, and can by itself fail a check.", "The indices and the reflectance, at normal incidence, hold well below the gap and above the vibrations, and the polarisability is by Clausius and Mossotti's relation. A single permittivity is a mean over directions, and the single index and the reflectance follow from the mean electronic permittivity. The principal indices are listed lowest first, and the birefringence is their spread.", "Tensors have x along a and y in the plane of a and b, and a Born tensor is that of the atom at its site's listed position, with a row for each direction of the field. An element's sites are numbered in the structure's order.", "The structure's stability wasn't tested in HSE06."], "caution": "Some of these results are doubtful; see the notes after them.", "structure": {"cell": {"a": 3.981, "c": 33.458}, "sites": [["In", "2a", 0, 0, 0], ["In", "2a", 0, 0, 0.0834], ["In", "2b", "1/3", "2/3", 0.2467], ["In", "2b", "1/3", "2/3", 0.3299], ["Se", "2a", 0, 0, 0.2083], ["Se", "2a", 0, 0, 0.3684], ["Se", "2b", "1/3", "2/3", 0.9615], ["S", "2b", "1/3", "2/3", 0.1164]], "relaxed_in": "r²SCAN+rVV10", "starting_structure": "a calculated one, made by putting other elements into a structure from the Materials Project or the Crystallography Open Database and relaxing it with the learned potential PET-OMat"}, "values": {"electronic_permittivity": 6.68, "refractive_index": 2.58, "principal_refractive_indices": [2.496, 2.628, 2.628], "birefringence": 0.132, "reflectance_below_the_gap": 0.195, "electronic_polarisability_Å3_per_formula_unit": 35.9, "electronic_permittivity_tensor": [[6.91, 0, 0], [0, 6.91, 0], [0, 0, 6.23]], "born_charges_e": [{"site": "In1", "mean": 1.96, "tensor": [[2.39, 0, 0], [0, 2.39, 0], [0, 0, 1.1]]}, {"site": "In2", "mean": 2.16, "tensor": [[2.5, 0, 0], [0, 2.5, 0], [0, 0, 1.48]]}, {"site": "In3", "mean": 1.96, "tensor": [[2.38, 0, 0], [0, 2.38, 0], [0, 0, 1.14]]}, {"site": "In4", "mean": 1.97, "tensor": [[2.42, 0, 0], [0, 2.42, 0], [0, 0, 1.08]]}, {"site": "Se1", "mean": -1.96, "tensor": [[-2.36, 0, 0], [0, -2.36, 0], [0, 0, -1.15]]}, {"site": "Se2", "mean": -1.97, "tensor": [[-2.4, 0, 0], [0, -2.4, 0], [0, 0, -1.11]]}, {"site": "Se3", "mean": -1.97, "tensor": [[-2.39, 0, 0], [0, -2.39, 0], [0, 0, -1.11]]}, {"site": "S", "mean": -2.17, "tensor": [[-2.54, 0, 0], [0, -2.54, 0], [0, 0, -1.43]]}]}, "ground_state": {"method": "r²SCAN+rVV10", "program": "dft", "energy_above_hull_meV_per_atom": 8, "magnetic_order": "none"}, "notes_on_the_results": {"notes": ["The field's k-mesh was a little too coarse. So HSE06's response is corrected by two thirds of the change that r²SCAN shows from that mesh to a converged one, since HSE06's electronic permittivity changed by about that share in our tests. Uncorrected, the mean electronic permittivity is 6.62.", "Where the gap without exact exchange is narrow or closed, as it is here, HSE06's electronic permittivity can be far off.", "The remaining notes are on the crystal's structure and ground state.", "At its size, the gap in r²SCAN+rVV10 is typically 20 to 40% too narrow, by our tests, and can be under half the real one."]}, "run_times": {"this_property": ["HSE06 single point (16 atoms, 36 k-points): 54 s on 16 vCPUs (AMD EPYC).", "HSE06 DFPT permittivity and Born charges with their ground state (16 atoms, 36 k-points): 13 min on 32 vCPUs (AMD EPYC).", "r²SCAN DFPT permittivity and Born charges with their ground state (16 atoms, 36 k-points): 98 s on 16 vCPUs (AMD EPYC).", "r²SCAN DFPT permittivity and Born charges with their ground state (16 atoms, 64 k-points, further k-points of its own for the field's response): 2.7 min on 4 vCPUs (AMD EPYC 9R05).", "Together these used 7.9 vCPU-hours."]}}